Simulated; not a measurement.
{"formula": "Mg2Ge", "space_group": "Pnma", "property": "orbital make-up of the electronic states", "method": {"name": "r²SCAN, with Löwdin's projections of the states", "program": "our DFT code", "known_error": "In our tests on 61 crystals, our DFT code and VASP agreed within 0.05 eV on a centre and 1 point on a share nine times in ten, but another choice of orbitals often changes a share by 10 to 60% of itself, and typically moves a centre by 0.1 eV, or by 0.3 for an early metal's d and 0.7 for a metal's p."}, "notes": ["Our DFT code projects the states on free atoms' orbitals, made orthogonal by Löwdin's method, and our own script averages over energy, so counts and shares are approximate.", "A shell's centre is the mean energy of the middle 80% of its filled states, over all its element's atoms, and its marks are the means around their 10% and 90% points. Its count includes its share of the bonds, so a formally empty shell has one too.", "Energies are from the Fermi level, and states are counted down to −17 eV. A shell may have gaps between its marks, so its centre is a mean and needn't be a level. Weight in a distant band can pull a mark far out, and the centre too.", "Densities of states are of both spins, and are converged to about 5%, except beside narrow peaks and in dips. Those at the Fermi level are averaged over about 0.1 eV, so beside a steep edge they take in its tail.", "The rest of the states lies in shells that aren't named, such as most elements' outer s, or in no orbital, as between the atoms. Most metals' empty p shells aren't projected on, so their neighbours' counts and shares take in part of that weight."], "structure": {"cell": {"a": 7.049, "b": 4.221, "c": 8.043}, "sites": [["Mg", "4c", 0.0312, 0.25, 0.1659], ["Mg", "4c", 0.1399, 0.25, 0.5617], ["Ge", "4c", 0.2524, 0.25, 0.8761]], "relaxed_in": "r²SCAN", "starting_structure": "a calculated one from the Open Quantum Materials Database"}, "values": {"filled_shells": {"Ge 4s": {"electrons_per_atom": 1.7, "centre_eV": -8.6, "lower_mark_eV": -9.7, "upper_mark_eV": -4.5}, "Ge 4p": {"electrons_per_atom": 4.5, "centre_eV": -2.52, "lower_mark_eV": -4.8, "upper_mark_eV": -0.7}}, "states_at_the_fermi_level_per_eV_per_atom": 0.11, "mean_states_per_eV_per_atom_in_ranges_from_the_fermi_level": {"−1.5 to 0 eV": 0.35, "−0.3 to 0 eV": 0.16, "0 to 0.3 eV": 0.095, "0 to 1.5 eV": 0.24}, "shares_at_the_fermi_level_percent": {"Ge 4p": 69, "Ge 4s": 1, "the rest": 30}, "states_at_the_fermi_level_per_eV_per_atom_of_its_element": {"Ge 4s": 0.002, "Ge 4p": 0.24}}, "ground_state": {"method": "r²SCAN", "program": "our DFT code", "energy_above_hull_meV_per_atom": 93, "magnetic_order": "none"}, "notes_on_the_results": {"notes": ["Within 1.5 eV of the Fermi level the density of states, per eV and atom and averaged over about 0.1 eV, is highest (0.52) at the lower end of that range. Within 1.5 eV of the Fermi level it is lowest (0.091) at +0.10 eV.", "The remaining notes are on the crystal's structure and ground state.", "The crystal lies 93 meV per atom above another structure of this formula, a measured one (COD 9009014) in space group Fm-3m."]}, "run_times": {"this_property": ["Our DFT code, r²SCAN single point with density of states (12 atoms, 225 k-points, 1,280-point k-mesh for the density of states): 24 s on 16 vCPUs (AMD EPYC)."]}}